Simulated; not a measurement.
{"formula": "La2PdPt3P4", "space_group": "P-4m2", "property": "Bader charges", "method": {"name": "r²SCAN, with Bader's analysis of the density", "program": "our DFT code", "known_error": "In our tests on over 100 crystals, our DFT code's and VASP's mean charges of an element differed by 0.01 e in the median, and by about 0.3 e at most, in perchlorates, where our DFT code's match a calculation with all the electrons."}, "notes": ["Sites are numbered by element in the order of the structure's list, and are given only where an element's atoms differ by 0.05 e or more.", "A Bader charge is not an oxidation state: in a salt it's usually smaller, and in an alloy it also counts how the atoms share the space.", "Our own script averages the atoms' charges, and gives any maximum of the density on a bond between two like atoms of a non-metal or metalloid to those atoms.", "Electrons between the atoms, as in an electride, count as an atom's unless the density has a maximum there.", "The values leave out spin–orbit coupling."], "values": {"mean_charges_e": {"La": 1.67, "Pd": -0.25, "Pt": -0.65, "P": -0.28}, "charges_of_unlike_sites_e": {"Pt1": -0.62, "Pt2": -0.67, "P1": -0.16, "P2": -0.16, "P3": -0.41}, "mean_basin_volumes_Å3": {"La": 20.0, "Pd": 17.2, "Pt": 19.8, "P": 15.9}}, "structure": {"cell": {"a": 4.351, "c": 9.524}, "sites": [["La", "2g", 0, 0.5, 0.2518], ["Pd", "1a", 0, 0, 0], ["Pt", "1b", 0.5, 0.5, 0], ["Pt", "2g", 0, 0.5, 0.6108], ["P", "1c", 0.5, 0.5, 0.5], ["P", "1d", 0, 0, 0.5], ["P", "2g", 0, 0.5, 0.8667]], "relaxed_in": "r²SCAN", "starting_structure": "a calculated one from the Alexandria database"}, "ground_state": {"method": "r²SCAN", "program": "our DFT code", "energy_above_hull_meV_per_atom": 59, "magnetic_order": "none"}, "run_times": {"this_property": ["Our DFT code, r²SCAN single point with Bader charges (10 atoms, 486 k-points): 46 s on 4 vCPUs (AMD EPYC)."]}}